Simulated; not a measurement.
{"formula": "SrRh4Si3", "space_group": "P4/mmm", "property": "orbital make-up of the electronic states", "method": {"name": "r²SCAN, with Löwdin's projections of the states", "program": "our DFT code", "known_error": "In our tests on 61 crystals, our DFT code and VASP agreed within 0.05 eV on a centre and 1 point on a share nine times in ten, but another choice of orbitals often changes a share by 10 to 60% of itself, and typically moves a centre by 0.1 eV, or by 0.3 for an early metal's d and 0.7 for a metal's p."}, "notes": ["Our DFT code projects the states on free atoms' orbitals, made orthogonal by Löwdin's method, and our own script averages over energy, so counts and shares are approximate.", "A shell's centre is the mean energy of the middle 80% of its filled states, over all its element's atoms, and its marks are the means around their 10% and 90% points. Its count includes its share of the bonds, so a formally empty shell has one too.", "Energies are from the Fermi level, and states are counted down to −12 eV, or −17 for Si 3p. A shell may have gaps between its marks, so its centre is a mean and needn't be a level. Weight in a distant band can pull a mark far out, and the centre too.", "Densities of states are of both spins, and are converged to about 5%, except beside narrow peaks and in dips. Those at the Fermi level are averaged over about 0.1 eV, so beside a steep edge they take in its tail.", "The rest of the states lies in shells that aren't named, such as most elements' outer s, or in no orbital, as between the atoms. Most metals' empty p shells aren't projected on, so their neighbours' counts and shares take in part of that weight.", "The empty d shell of Sr is projected on for the shares, and not for the counts.", "The d shell of Sr is wide enough to take in part of the neighbours' states, so its weight at the Fermi level can be too high."], "structure": {"cell": {"a": 4.05, "c": 8.101}, "sites": [["Sr", "1a", 0, 0, 0], ["Rh", "4i", 0, 0.5, 0.327], ["Si", "1b", 0, 0, 0.5], ["Si", "2h", 0.5, 0.5, 0.1839]], "relaxed_in": "r²SCAN", "starting_structure": "a calculated one from the Alexandria database"}, "values": {"filled_shells": {"Rh 4d": {"electrons_per_atom": 8.4, "centre_eV": -2.86, "lower_mark_eV": -5.1, "upper_mark_eV": -1.1}, "Si 3p": {"electrons_per_atom": 2.8, "centre_eV": -3.69, "lower_mark_eV": -5.5, "upper_mark_eV": -1.1}}, "states_at_the_fermi_level_per_eV_per_atom": 0.34, "mean_states_per_eV_per_atom_in_ranges_from_the_fermi_level": {"−1.5 to 0 eV": 0.7, "−0.3 to 0 eV": 0.39, "0 to 0.3 eV": 0.32, "0 to 1.5 eV": 0.32}, "shares_at_the_fermi_level_percent": {"Rh 4d": 46, "Si 3p": 27, "Sr 4d": 10, "the rest": 17}, "states_at_the_fermi_level_per_eV_per_atom_of_its_element": {"Sr 4d": 0.28, "Rh 4d": 0.31, "Si 3p": 0.24}}, "ground_state": {"method": "r²SCAN", "program": "our DFT code", "energy_above_hull_meV_per_atom": 28, "magnetic_order": "none"}, "notes_on_the_results": {"notes": ["Within 1.5 eV of the Fermi level the density of states, per eV and atom and averaged over about 0.1 eV, is highest (1.30) at −1.25 eV. Within 1.5 eV of the Fermi level it is lowest (0.26) at +0.85 eV."]}, "run_times": {"this_property": ["Our DFT code, r²SCAN single point with density of states, 2 runs (8 atoms, 405 k-points, 2,048-point k-mesh for the density of states): 38 to 39 s each on 4 vCPUs (AMD EPYC).", "Of these, the runs added for the analysis of the shells (methods run: r²SCAN) used 2.6 vCPU-minutes.", "Of these, the runs added for the analysis of the Fermi level (methods run: r²SCAN) used 2.5 vCPU-minutes.", "A calculation may also rest on runs that weren't added for it."]}}